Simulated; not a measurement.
{"formula": "Na2ZnHf2Se6", "space_group": "C2/m", "property": "effective masses", "method": {"name": "r²SCAN+rVV10 without spin–orbit coupling or phonons, as the bare bands' conductivity masses, averaged over each edge's carriers at 300 K", "program": "The DFT code and BoltzTraP2 26.3.1", "known_error": "In our tests against HSE06 with spin–orbit coupling, r²SCAN's mean masses were 8% off for the electrons of 12 semiconductors and 13% off for the holes of nine, which were mostly too light."}, "notes": ["A carrier's mass is the harmonic mean over directions.", "The distance to the next band is the least at one k-point, among the states within 0.1 eV of the edge.", "Coordinates of k are in the reciprocal axes of the conventional cell.", "The remaining notes are on the crystal's structure and ground state.", "The gap in r²SCAN+rVV10 is typically 20 to 30% too narrow, by our tests.", "With spin–orbit coupling a gap in r²SCAN+rVV10 is usually too narrow, so it needn't be nearer the real one than the gap without."], "values": {"electron_mass_mₑ": 0.69, "electron_masses_by_direction_mₑ": {"at 6° from a": 0.45, "along b": 0.52, "at 6° from the normal to the ab plane": 4.5}, "electron_density_of_states_mass_mₑ": 1.5, "effective_density_of_conduction_states_at_300_K_per_cm3": 4.8e+19, "conduction_bottom_at": "near k = (0.32, 1, −0.31)", "distance_to_the_next_conduction_band_eV": 0.41, "hole_mass_mₑ": 0.73, "hole_masses_by_direction_mₑ": {"along b": 0.5, "along a": 0.5, "normal to the ab plane": 9.2}, "hole_density_of_states_mass_mₑ": 1.8, "effective_density_of_valence_states_at_300_K_per_cm3": 6.1e+19, "valence_top_at": "Γ", "distance_to_the_next_valence_band_eV": 0.0}, "structure": {"cell": {"a": 6.58, "b": 11.554, "c": 7.278, "beta": 107.59}, "sites": [["Na", "4g", 0, 0.1636, 0], ["Zn", "2c", 0, 0, 0.5], ["Hf", "4h", 0, 0.3315, 0.5], ["Se", "4i", 0.2586, 0, 0.2874], ["Se", "8j", 0.2435, 0.1685, 0.7205]], "relaxed_in": "r²SCAN+rVV10", "starting_structure": "a calculated one from the Alexandria database"}, "ground_state": {"method": "r²SCAN+rVV10", "program": "dft", "energy_above_hull_meV_per_atom": 64, "magnetic_order": "none"}, "notes_on_the_results": {"notes": ["Two bands meet at the valence top, to within 5 meV."]}, "run_times": {"this_property": ["r²SCAN+rVV10 single point with band energies, 6 runs (11 atoms, 36 k-points): from 8 s (bands at 64 k-points) to 30 s (bands at 320 k-points) on 16 vCPUs, summing to 1.7 min.", "r²SCAN+rVV10 single point with band energies (11 atoms, 36 k-points, bands at 1 k-point): 40 s on 4 vCPUs (Intel Xeon).", "BoltzTraP2, band interpolation and Boltzmann transport (11 atoms, 4 bands, 672 irreducible k-points): 36 s on 4 vCPUs (AMD EPYC).", "Together these used 32 vCPU-minutes."]}}